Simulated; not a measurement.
{"formula": "Al5C3N", "space_group": "P6_3/mmc", "property": "Seebeck coefficient against doping and temperature", "of": {"carriers": "holes"}, "method": {"name": "Boltzmann equation at a constant relaxation time, on HSE06's bands with spin–orbit coupling, as our own script fitted them to its levels and r²SCAN's", "program": "The DFT code and BoltzTraP2 26.3.1", "known_error": "In our only tests with gaps over 1 eV in r²SCAN, on three oxides and TiCoSb, whose gaps reach 2.2 eV, it fell short of all 14 measured coefficients, typically by a third. Our checks add no k-points between the lines that a note describes, so a value can occasionally be off by several times what they show, above all where many bands cross near an edge, as in a supercell."}, "notes": ["Each mass is that of one parabolic band with as many holes and the same conductivity or Seebeck coefficient.", "The values without an axis are for grains of all orientations side by side.", "While one sign of carrier conducts, the coefficient depends on how the relaxation time changes with energy, and not on its length. The second set of values has scattering in proportion to the density of states, which in doped crystals missed measurements by more, nearly always falling short, and sometimes had the wrong sign.", "Doping only moves the Fermi level in the static crystal's bands, which is crude at 10²¹ per cm³. Phonon drag and polarons are left out, and whether the crystal can be so doped or so heated isn't calculated.", "The remaining notes are on the crystal's structure and ground state.", "A measured crystal that otherwise matches it is reported with a distortion to a lower symmetry, which the calculated one lacks.", "The gap in r²SCAN is typically 20 to 30% too narrow, by our tests."], "caution": "Some of these results are doubtful; see the notes after them.", "values": {"net_doping_per_cm3": [1e+18, 1e+19, 1e+20, 1e+21], "seebeck_coefficient_microvolt_per_K": {"300 K": [629, 431, 238, 85], "600 K": [722, 524, 328, 151], "900 K": [777, 579, 382, 194]}, "seebeck_coefficient_with_scattering_by_density_of_states_microvolt_per_K": {"300 K": [581, 384, 195, 54], "600 K": [673, 475, 280, 113], "900 K": [730, 531, 335, 155]}, "seebeck_coefficient_by_axis_microvolt_per_K": {"a": {"300 K": [635, 437, 243, 87], "600 K": [727, 529, 332, 153], "900 K": [780, 581, 384, 194]}, "c": {"300 K": [null, null, null, null], "600 K": [null, null, null, null], "900 K": [null, null, null, null]}}, "conductivity_over_relaxation_time_1e18_per_ohm_m_s": {"300 K": [0.016, 0.16, 1.6, 15], "600 K": [0.016, 0.16, 1.6, 16], "900 K": [0.016, 0.16, 1.6, 16]}, "conductivity_over_relaxation_time_by_axis_1e18_per_ohm_m_s": {"a": {"300 K": [0.02, 0.2, 2.1, 21], "600 K": [0.021, 0.21, 2.1, 22], "900 K": [0.022, 0.22, 2.2, 22]}, "c": {"300 K": [null, null, null, null], "600 K": [null, null, null, null], "900 K": [null, null, null, null]}}, "fermi_level_below_the_valence_band_top_eV": {"300 K": [-0.12, -0.06, 0.01, 0.13], "600 K": [-0.3, -0.18, -0.06, 0.11], "900 K": [-0.5, -0.32, -0.14, 0.08]}, "conductivity_mass_in_electron_masses": {"300 K": [1.8, 1.8, 1.8, 1.8], "600 K": [1.8, 1.8, 1.8, 1.8], "900 K": [1.8, 1.8, 1.8, 1.8]}, "seebeck_mass_in_electron_masses": {"300 K": [2.9, 2.9, 2.8, 3.0], "600 K": [2.9, 2.9, 2.9, 3.1], "900 K": [3.0, 3.0, 3.0, 3.0]}, "highest_power_factor_over_relaxation_time_1e10_W_per_m_K2_s": {"300 K": 11, "600 K": 36, "900 K": 59}, "doping_at_that_power_factor_per_cm3": {"300 K": 4e+20, "600 K": 1e+21, "900 K": 1e+21}, "seebeck_coefficient_at_that_power_factor_microvolt_per_K": {"300 K": 134, "600 K": 151, "900 K": 194}, "gap_of_these_bands_eV": 2.31}, "structure": {"cell": {"a": 3.328, "c": 20.805}, "sites": [["Al", "2c", "1/3", "2/3", 0.25], ["Al", "4e", 0, 0, 0.1541], ["Al", "4f", "1/3", "2/3", 0.0479], ["C", "2a", 0, 0, 0], ["C", "4f", "1/3", "2/3", 0.1401], ["N", "2b", 0, 0, 0.25]], "relaxed_in": "r²SCAN", "starting_structure": "a calculated one from the Alexandria database"}, "ground_state": {"method": "r²SCAN", "program": "dft", "energy_above_hull_meV_per_atom": 47, "magnetic_order": "none"}, "notes_on_the_results": {"notes": ["The bands are r²SCAN's, corrected by a fit to HSE06's own levels at 46 k-points. Near the edges the fit misses a point that is left out of it by about 2 meV, on average.", "The bands have a gap of 2.31 eV, against a gap of 1.84 eV in r²SCAN with spin–orbit coupling.", "The sums count the calculated bands' states within 1.2 eV of the band edges, with BoltzTraP2's limit on the Fermi function's argument (fd._FD_XMAX) set to 60. For the second set, our script finds the mean squared velocity at each energy in bins of 0.005 meV, on up to eight randomly shifted k-meshes.", "BoltzTraP2 interpolated the bands from 249 k-points that symmetry leaves distinct, and misses further points near the edges by about 2 meV. The crystal's lattice planes lie up to 20.8 Å apart, so each k-point near a band edge was put on a line of 16 across the zone, at right angles to those planes. As a check, the sums were repeated with lines of half as many, and with a Fourier series that is smoother from one line to the next, each time with other random shifts. That changes the given tables of Seebeck coefficients and conductivities by 3% or less, with a coefficient's size taken as at least 86 μV/K and at most 500. Any that it changes by over 5%, or doesn't give, is null, as is an axis's coefficient wherever its conductivity is. So is any mass or power factor that rests on one, or itself changes by over 10%, or whose best doping isn't settled.", "The highest power factor is sought among the dopings of 10¹⁷ to 10²¹ per cm³ that give the coefficient the carriers' own sign, and leave the Fermi level within 0.5 eV of the gap. At 600 and 900 K it is still rising at one of those limits."]}, "run_times": {"this_property": ["r²SCAN+SOC single point with band energies, 6 runs (18 atoms, 98 k-points): from 6 s (bands at 3 k-points) to 25 s (bands at 57 k-points) on 16 vCPUs (Intel Xeon), summing to 71 s.", "Gaussian-process model of a hybrid's correction to the bands, 3 runs: 1 to 2 s each on 4 vCPUs (AMD EPYC), summing to 4 s.", "HSE06+SOC single point with band energies, 2 runs (18 atoms, 36 k-points, light settings): 58 s (bands at 22 k-points) and 81 s (bands at 17 k-points) on 16 vCPUs (AMD EPYC).", "r²SCAN+SOC single point with band energies (18 atoms, 98 k-points, bands at 167 k-points): 37 s on 16 vCPUs (Intel Xeon).", "BoltzTraP2, band interpolation and Boltzmann transport, 3 runs (18 atoms, 16 bands): from 22 s (141 irreducible k-points) to 52 s (249 irreducible k-points) on 4 vCPUs (AMD EPYC), summing to 1.9 min.", "Together these used 74 vCPU-minutes."]}}